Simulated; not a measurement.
{"formula": "Ba7Nb(BO3)6", "space_group": "R-3", "property": "surface energy and band edges", "of": {"face": "(1 0 -1 0)", "termination": "2 O, with BaB2O at 0.20 Å beneath it as cut"}, "method": {"name": "r²SCAN on a slab, with HSE06 for the band edges that are marked so", "program": "dft", "known_error": "Magnets with a gap are untested, and on ten faces of other crystals ionisation energies were on average 0.8 eV too low in r²SCAN and 0.4 eV off in HSE06, and up to 1.7 and 1.1 too low."}, "notes": ["The slab was started in the crystal's magnetic order, and no other was tried at the face.", "The band edges are the crystal's own, and leave out the face's states in the gap.", "The moments are sizes, for each element's outermost atoms, however deep those lie. Each is within a sphere whose radius is about 0.4 of its atom's shortest bond, so a change in that bond at the face changes the value by that alone.", "The cut breaks 20.6 Ba–O (2.62 to 3.15 Å) and 3.2 B–O (1.37 to 1.42 Å) bonds per nm², for the two new faces together.", "The slab's atoms weren't shaken in DFT, so any distortion that orders the orbitals at the face may have been missed. In our tests with a U on six faces whose ions have a choice of orbitals, shaking lowered two surface energies, by 12 and 23%.", "The slab is bare and stoichiometric. A learned potential (PET-OMat) chose its cut and starting positions, from which r²SCAN relaxed it, with its middle held. A reconstruction may have been missed.", "The remaining notes are on the crystal's structure and ground state.", "r²SCAN can choose the wrong magnetic order, or give one to a crystal that really has none."], "caution": "Some of these results are doubtful; see the notes after them.", "values": {"surface_energy_J_per_m2": 0.83, "ionisation_energy_eV": 2.04, "electron_affinity_eV": 1.17, "ionisation_energy_hse06_eV": 2.92, "electron_affinity_hse06_eV": 0.73, "gap_at_face_eV": 0.4, "filled_surface_states_above_valence_top_eV": 0.29, "empty_surface_states_below_conduction_bottom_eV": 0.17, "tensile_surface_stress_averaged_over_directions_N_per_m": 0.4, "outer_atoms_move_out_from_slab_middle_A": {"O": {"least": -0.62, "greatest": 0.09}}, "moment_within_spheres_of_topmost_atoms_μB": {"Nb": 0.37}, "their_moment_within_spheres_in_the_crystal_μB": {"Nb": 0.51}}, "structure": {"cell": {"a": 13.136, "c": 9.599}, "sites": [["Ba", "3a", 0, 0, 0], ["Ba", "18f", 0.0384, 0.4677, 0.3057], ["Nb", "3b", 0, 0, 0.5], ["B", "18f", 0.0582, 0.1936, 0.2513], ["O", "18f", -0.0043, 0.7468, 0.7949], ["O", "18f", 0.0377, 0.1502, 0.3899], ["O", "18f", 0.0417, 0.8656, 0.1717]], "relaxed_in": "r²SCAN", "starting_structure": "a guess, made by putting other elements into another crystal's structure, and relaxing or resizing it with learned potentials", "slab": {"atoms": 160, "thickness_A": 19.0, "surface_cell": {"a": 9.6, "b": 13.14, "gamma": 90.0}}}, "ground_state": {"method": "r²SCAN", "program": "dft", "energy_above_hull_meV_per_atom": 9, "magnetic_order": "ferromagnetic", "kind_of_order_is_decided_in_this_method": false}, "notes_on_the_results": {"notes": ["Relaxing forms new B–O bonds of 1.43 Å in place of severed ones.", "It moves O atoms by up to 2.0 Å, so the values are of a face that has rearranged, and may no longer end as it was cut.", "The lowest of the face's empty states lies only 1.34 eV under the vacuum level, and so may reach well outside the face.", "The surface stress isn't converged with thickness: a thinner slab gives 0.1 N/m.", "The remaining notes are on the crystal's structure and ground state.", "The magnetic order is undecided, since the lowest states are too close to rank with confidence. The spins lie 8.2 Å or more apart and hardly couple, so they would be paramagnetic at all but the lowest temperatures.", "Without a U, the gap in r²SCAN of a compound with moments on an open d shell can be several times too narrow."]}, "run_times": {"this_property": ["The learned potential PET-OMat, first guess at the structure, which DFT may not use (32 atoms): 17 s on 4 vCPUs (Intel Xeon).", "The learned potential PET-OMat, screening and relaxations of candidate slabs, 7 runs: from 11 s (at most 96 atoms) to 16 min (at most 200 atoms, 8 faces) on 16 vCPUs (AMD EPYC), summing to 44 min.", "r²SCAN single point, 18 runs (spin-polarised): from 15 s (32 atoms, 81 k-points) to 14 min (96 atoms, 49 k-points, cell with vacuum) on 16 vCPUs, summing to 73 min.", "r²SCAN single point, 2 runs (160 atoms, 36 k-points, spin-polarised, cell with vacuum): 18 to 21 min each on 32 vCPUs (Intel Xeon).", "r²SCAN relaxation in a fixed cell, 7 runs (spin-polarised, cell with vacuum): from 5.3 min (160 atoms, 6 k-points, 10 steps) to 8.4 min (192 atoms, 6 k-points, 8 steps) on 16 vCPUs (AMD EPYC), summing to 46 min.", "r²SCAN single point with band energies, 4 runs (spin-polarised): from 8 s (32 atoms, 3×3×3 k-mesh, bands at 1 k-point) to 19 min (192 atoms, 6 k-points, bands at 14 k-points, cell with vacuum) on 16 vCPUs, summing to 26 min.", "HSE06 single point with band energies (32 atoms, 3×3×3 k-mesh, bands at 3 k-points, spin-polarised): 91 s on 16 vCPUs (AMD EPYC).", "HSE06 single point, 2 runs (4 k-points, spin-polarised, cell with vacuum): 13 min (96 atoms) and 25 min (128 atoms) on 16 vCPUs (AMD EPYC).", "Together these used 82 vCPU-hours.", "These runs were for 6 cuts of its faces together."]}}